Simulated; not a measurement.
{"formula": "Sc3P2", "space_group": "Pnma", "property": "surface energy and work function", "of": {"face": "(0 0 1)", "terminations": ["Sc, with Sc at 0.50 Å and P at 0.88 Å beneath it as cut", "P, with Sc at 0.25 Å beneath it as cut"]}, "method": {"name": "r²SCAN on a slab", "program": "dft", "known_error": "In our r²SCAN tests, work functions were 0.2 eV too low on average and up to 0.7 (37 faces of 16 crystals), and five elements' mean surface energies within 21% of measurement; compounds' are untested."}, "notes": ["The surface stress is rough: in our test on one face of a metal, it went from 0.8 to 1.9 N/m with the mesh and the thickness.", "The cut breaks 22.9 Sc–Sc (3.04 to 3.43 Å) and 19.1 Sc–P (2.69 to 3.03 Å) bonds per nm², for the two new faces together.", "The slab's two sides differ, so its energy and stress are their means, and any pair of numbers is in the order of the terminations.", "The slab is bare and stoichiometric. A learned potential (PET-OMat) chose its cut and starting positions, from which r²SCAN relaxed it, with its middle held. A reconstruction may have been missed, and no other thickness was tried."], "structure": {"cell": {"a": 6.948, "b": 3.773, "c": 14.422}, "sites": [["Sc", "4c", 0.0082, 0.25, 0.1033], ["Sc", "4c", 0.1625, 0.25, 0.723], ["Sc", "4c", 0.3645, 0.25, 0.9316], ["P", "4c", 0.1273, 0.25, 0.2941], ["P", "4c", 0.2557, 0.25, 0.5421]], "relaxed_in": "r²SCAN", "starting_structure": "a calculated one from the Materials Project", "slab": {"atoms": 20, "thickness_A": 14.4, "surface_cell": {"a": 3.77, "b": 6.95, "gamma": 90.0}}}, "values": {"mean_surface_energy_J_per_m2": 1.16, "work_function_eV": [3.53, 3.18], "mean_tensile_surface_stress_averaged_over_directions_N_per_m": 0.9, "outer_atoms_move_out_from_slab_middle_A": [{"Sc": -0.19}, {"P": -0.15}]}, "ground_state": {"method": "r²SCAN", "program": "dft", "energy_above_hull_meV_per_atom": 0, "magnetic_order": "none"}, "run_times": {"this_property": ["The learned potential PET-OMat, first guess at the structure, which DFT may not use (20 atoms): 9 s on 4 vCPUs (Intel Xeon).", "The learned potential PET-OMat, screening and relaxations of candidate slabs, 3 runs (at most 112 atoms): from 71 s (1 face) to 3.6 min (14 faces) on 16 vCPUs (AMD EPYC), summing to 6.3 min.", "r²SCAN relaxation in a fixed cell, 3 runs (cell with vacuum): from 31 s (20 atoms, 60 k-points, 4 steps) to 62 s (40 atoms, 30 k-points, 6 steps) on 16 vCPUs (AMD EPYC), summing to 2.2 min.", "r²SCAN single point, 6 runs: from 32 s (20 atoms, 600 k-points) to 63 s (40 atoms, 60 k-points, cell with vacuum) on 16 vCPUs (AMD EPYC), summing to 4.4 min.", "Together these used 3.5 vCPU-hours.", "These runs were for 3 cuts of its faces together."]}}